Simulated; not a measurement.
{"formula": "EuPd2Si2", "space_group": "I4/mmm", "property": "relaxed structure and ground state", "method": {"name": "PBEsol", "program": "dft", "in_general": "The crystal is relaxed with density functional theory in a plane-wave PAW code, using PBEsol, a GGA functional, with spin. DFT starts from a learned potential's guess (PET-MAD or PET-OMat) where that lies near the starting structure, and from the starting structure too where the guess goes far. A few collinear magnetic orders are tried wherever a moment survives, and the relaxation keeps the starting symmetry unless such an order lowers it. All this is at 0 K, for perfectly ordered crystals, without zero-point energy, spin–orbit coupling, a Hubbard U or long-range dispersion forces.", "caveats": ["PBEsol puts Eu's filled 4f levels too high, which narrows the gap of a compound of divalent Eu or closes it, and its volume can be 10% too small."]}, "notes": ["PBEsol puts Eu's filled 4f levels too high, which narrows the gap of a compound of divalent Eu or closes it, and its volume can be 10% too small."], "structure": {"cell": {"a": 4.164, "c": 9.947}, "sites": [["Eu", "2a", 0, 0, 0], ["Pd", "4d", 0, 0.5, 0.25], ["Si", "4e", 0, 0, 0.3798]], "relaxed_in": "PBEsol", "starting_structure": "a calculated one from the Materials Project", "before_relaxation": {"space_group": "I4/mmm", "cell": {"a": 4.237, "c": 9.953}, "sites": [["Eu", "2a", 0, 0, 0], ["Pd", "4d", 0, 0.5, 0.25], ["Si", "4e", 0, 0, 0.3785]]}}, "values": {"volume_Å3_per_atom": 17.25, "density_g_per_cm3": 8.1, "formation_energy_eV_per_atom": -0.911, "band_gap_eV": 0.0, "magnetic_order": "antiferromagnetic", "net_spin_moment_μB_per_formula_unit": 0.0, "largest_atomic_spin_moment_μB": 6.6}, "notes_on_the_results": {"notes": ["Relaxed EuPd₂Si₂: space group I4/mmm, 5 atoms in the primitive cell, 17.25 Å³ per atom, 8.10 g/cm³", "Neighbours: Eu has 8 Si at 3.18 Å and 8 Pd at 3.24 Å [2 more Si at 3.78 Å]. Pd has 4 Si at 2.45 Å, 4 Pd at 2.94 Å and 4 Eu at 3.24 Å. Si has 1 Si at 2.39 Å, 4 Pd at 2.45 Å and 4 Eu at 3.18 Å [1 more Eu at 3.78 Å].", "Formation energy: −0.911 eV per atom, from bcc Eu (space group Im-3m, antiferromagnetic in PBEsol), fcc Pd (space group Fm-3m) and Si (space group Fd-3m).", "Magnetism: antiferromagnetic, with no net moment. Spins are parallel out to 4.16 Å, and opposed in all of the Eu–Eu pairs at 5.78 Å and in none at 5.89 Å. The spins form alternating (001) layers, 5.0 Å apart. The moments within atomic spheres, whose radii are about 0.4 of each atom's shortest bond and so grow with it, are Eu ±6.60 μB.", "This is the lowest state found from four collinear starts. On the structure relaxed from parallel spins, rougher runs with fewer k-points give the states these energies in meV per Eu, by the share of Eu–Eu pairs that are opposed: this order (none at 4.17 Å and all at 5.77 Å), −18.1; all at 4.17 Å and half at 5.77 Å, −6.9; half at 4.17 Å and half at 5.77 Å, −6.8; parallel, 0. With each relaxed and with the full k-points, this state lies 12.8 meV per Eu below parallel spins.", "Band gap (PBEsol): none, so it is a metal. The density of states at the Fermi level, averaged over about 0.1 eV, is 0.94 per eV per atom."]}, "run_times": {"this_calculation": ["PBEsol single point, 11 runs (spin-polarised): from 5 s (5 atoms, 392 k-points, light settings) to 20 s (10 atoms, 256 k-points, light settings) on 4 vCPUs (AMD EPYC), summing to 1.9 min.", "PBEsol relaxation (5 atoms, 512 k-points, spin-polarised, 5 steps): 13 s on 4 vCPUs (AMD EPYC).", "PBEsol relaxation, 2 runs (spin-polarised, 5 steps): 7 s (5 atoms, 1,125 k-points) and 12 s (10 atoms, 576 k-points) on 16 vCPUs (AMD EPYC).", "PBEsol single point with band energies (10 atoms, 576 k-points, bands at 144 k-points, spin-polarised): 13 s on 16 vCPUs (AMD EPYC).", "Together these used 17 vCPU-minutes."]}}